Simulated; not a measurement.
{"formula": "UO2(O2)·4H2O", "space_group": "C2/c", "property": "band gap", "method": {"name": "HSE06, without phonons or spin–orbit coupling, but for the values that name the coupling", "program": "dft"}, "notes": ["The change that spin–orbit coupling makes to the gap is from HSE06 made self-consistent with it.", "Coordinates of k are in the reciprocal axes of the conventional cell."], "structure": {"cell": {"a": 13.683, "b": 6.575, "c": 8.521, "beta": 123.86}, "sites": [["U", "4a", 0, 0, 0], ["O", "8f", 0.0167, 0.2564, 0.086], ["O", "8f", 0.0634, 0.1187, 0.8063], ["O", "8f", 0.1589, 0.4884, 0.955], ["O", "8f", 0.2084, 0.0621, 0.674], ["H", "8f", 0.0971, 0.4161, 0.4305], ["H", "8f", 0.1187, 0.3597, 0.8945], ["H", "8f", 0.2594, -0.0452, 0.1261], ["H", "8f", 0.2408, 0.4566, 0.1871]], "relaxed_in": "r²SCAN+rVV10", "starting_structure": "a measured one from the Crystallography Open Database"}, "values": {"band_gap_eV": 4.23, "gap_type": "direct", "valence_top_at": "zone-boundary point k = (0.5, 0.5, 0)", "conduction_bottom_at": "zone-boundary point k = (0.5, 0.5, 0)", "least_direct_gap_eV": 4.23, "band_gap_with_spin_orbit_eV": 4.02, "least_direct_gap_with_spin_orbit_eV": 4.02}, "ground_state": {"method": "r²SCAN+rVV10", "program": "dft", "energy_above_hull_meV_per_atom": 18, "band_gap_eV": 2.54, "band_gap_with_spin_orbit_eV": 2.36, "magnetic_order": "none"}, "notes_on_the_results": {"notes": ["A uranyl group also absorbs light from about 2.5 eV (Skrodzki et al., 2018, Sci. Rep. 8, 11629), by an excitation within the group, which a band gap leaves out."]}, "run_times": {"this_property": ["HSE06 single point with band energies, 2 runs (34 atoms): 62 s (16 k-points, bands at 2 k-points) and 2.6 min (36 k-points, bands at 5 k-points) on 16 vCPUs (AMD EPYC).", "HSE06+SOC single point with band energies (34 atoms, 16 k-points, bands at 2 k-points): 7.7 min on 16 vCPUs (AMD EPYC).", "Together these used 3.0 vCPU-hours."]}}